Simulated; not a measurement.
{"formula": "Fr2LiTlF6", "space_group": "Fm-3m", "property": "effective masses", "method": {"name": "r²SCAN without spin–orbit coupling or phonons, as the bare bands' conductivity masses, averaged over each edge's carriers at 300 K", "program": "The DFT code and BoltzTraP2 26.3.1", "known_error": "Without spin–orbit coupling, masses in compounds of Tl, Pb, Bi, Po or At can be far off, and in our tests on two lead chalcogenides were about four times the measured ones or more."}, "notes": ["The distance to the next band is the least at one k-point, among the states within 0.1 eV of the edge.", "Spin–orbit coupling on its heavy atoms can change the masses markedly.", "The remaining notes are on the crystal's structure and ground state.", "Nearly all the compounds of Fr from which the hull is built are copies of like elements' compounds, so a missing competing phase is likelier than usual.", "The gap of a halide in r²SCAN is typically 25 to 35% too narrow, by our tests.", "With spin–orbit coupling a gap in r²SCAN is usually too narrow, so it needn't be nearer the real one than the gap without."], "structure": {"cell": {"a": 8.912}, "sites": [["Fr", "8c", 0.25, 0.25, 0.25], ["Li", "4a", 0, 0, 0], ["Tl", "4b", 0.5, 0.5, 0.5], ["F", "24e", 0.2531, 0, 0]], "relaxed_in": "r²SCAN", "starting_structure": "a guess, made by putting other elements into another crystal's structure, with its cell estimated from like compounds, by learned potentials and a fit to DFT's volumes"}, "values": {"electron_mass_mₑ": 0.81, "electron_density_of_states_mass_mₑ": 0.78, "effective_density_of_conduction_states_at_300_K_per_cm3": 1.7e+19, "conduction_bottom_at": "Γ", "distance_to_the_next_conduction_band_eV": 4.81, "hole_mass_mₑ": 2.8, "hole_density_of_states_mass_mₑ": 5.4, "effective_density_of_valence_states_at_300_K_per_cm3": 3.1e+20, "valence_top_at": "Γ", "distance_to_the_next_valence_band_eV": 0.0}, "ground_state": {"method": "r²SCAN", "program": "dft", "energy_above_hull_meV_per_atom": 22, "magnetic_order": "none"}, "notes_on_the_results": {"notes": ["Three bands meet at the valence top, to within 5 meV."]}, "run_times": {"this_property": ["r²SCAN single point with band energies, 4 runs (10 atoms, 4×4×4 k-mesh): from 8 s (bands at 10 k-points) to 21 s (bands at 86 k-points) on 4 vCPUs (Intel Xeon), summing to 59 s.", "r²SCAN single point with band energies, 2 runs (10 atoms, 4×4×4 k-mesh, bands at 320 k-points): 13 to 17 s each on 16 vCPUs (Intel Xeon).", "BoltzTraP2, band interpolation and Boltzmann transport (10 atoms, 12 bands, 177 irreducible k-points): 13 s on 4 vCPUs (Intel Xeon).", "Together these used 13 vCPU-minutes."]}}